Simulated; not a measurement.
{"film": "amorphous InGaZnO₄ of low density (5.53 g/cm³)", "defect": "one added H", "series": "Added H atoms in amorphous InGaZnO₄ of low density (5.53 g/cm³), from site to site", "method": "Plane-wave PAW DFT in our DFT code, at the one k-point (¼, ¼, ¼) and at the film's own fixed lattice. r²SCAN found the structures, with the middle of a smooth cutoff at 330 eV in the searches and then at 540 eV. HSE06, DD-PBE0 and HISS are single points at those structures, at 510 eV. DD-PBE0 has 1/ε∞ = 0.292 of exact exchange, by the film's calculated ε∞, and HISS is a double range-separated hybrid. An even number of electrons was relaxed without spin, and then tested for a lower magnetic state in r²SCAN, but in the hybrids only at saddles with a narrow gap. \"HSE06, relaxed\" is no single point, but has each structure converged again in HSE06. At each charge DFT relaxed starting structures about the site, and for a full shell that stayed there a learned potential proposed more. The lowest form at the site was taken, which needn't be the lowest in the cell. Where hops were searched, it then settled, step by step, into any lower minimum that it reaches with its electrons kept, either over less than 0.2 eV or, if that minimum is no hop away, by a way no higher than its lowest hop. Values are for the settled form unless they say otherwise. H was searched throughout one sphere, of radius 3.5 Å about an O, so its forms lie at different places. At +1 it's a hydroxyl. At −1 it was searched as H⁻ on metal, and separately as a hydroxyl beside two electrons that metals trap within 4.2 Å of the H, and a level takes the lower of those in each method unless it says otherwise. That second search mostly began by drawing two metals together as the O between them made way. It had no learned potential, hops or settling, so how fast its form arises is unknown, and charge 0 wasn't started from it. A hop moves an O or H by over 1.5 Å to another site, or changes what an H is bonded to. It keeps any trapped electrons at every minimum and saddle on its way, and in r²SCAN has a barrier back of at least 0.15 eV. Its barrier is r²SCAN's highest saddle over the start, with no zero-point energy or correction for images. Where it has several, those within 0.1 eV of that one were tested too, and some lower ones, as where its prefactor is large. Its rate adds the waiting time over any of them that lengthens the wait by a quarter or more in some method. An untested one may still be the slowest. A rate is along that one way, and counts no time in any minimum but the start. A hop's end may fall further. A single hop may be undone, so these aren't the activation energies of diffusion. Climbing-image nudged elastic bands (NEBs) ran towards the likeliest neighbouring minima. A saddle was sought at each hump, and any that converged was relaxed down both sides, until saddles, or NEBs with no hump, joined the two ends, or a few rounds had run. The lowest hops found are given, with each sort of end in turn. Rates are from harmonic transition-state theory with quantum modes and no thermal expansion, times Skodje and Truhlar's tunnelling factor for a parabolic barrier. A prefactor is one saddle's rate divided by exp(−barrier/kT), so it includes the zero-point energy, which the barrier leaves out. Every method's rate has r²SCAN's prefactor, in which any other mode within 15 cm⁻¹ of zero counts as 15. The modes are the whole cell's, at the lower cutoff. Structures and charges are r²SCAN's. In, Ga and Zn count as bonded to O within 2.65, 2.35 and 2.5 Å, and to H within 2.45, 2.2 and 2.25. A bond to O is broken or made if it passes that by 0.15 Å on both sides. Coordinates are in Å from the O, the vacant site, the H or the middle of two H.", "film's_making": "The film is modelled by 8 cubic, periodic and stoichiometric cells of 168 atoms, with no surface and no hydrogen of their own. A learned potential cooled each from a melt, at 10 K/ps from 1,900 to 700 K, in a swollen box that it then released, which left it less dense, with wider voids. r²SCAN relaxed the cells to zero pressure, though a cube keeps a shear stress of about 1 GPa, and aged them: it put a vacancy (neutral, and +2) or a proton at each O, or a hydride beside each metal atom, relaxed, undid that and relaxed again, and kept any form that was over 0.04 eV lower with no O–O or metal–metal bond. A wider search can still find lower ones. A sputtered or ALD film isn't made so, and its structure may differ.", "known_errors": "At 34 sites r²SCAN's search was repeated with twice the effort and another seed. Of their 50 lowest barriers, 37 stayed within 0.05 eV. The rest moved by a median of 24%, and three several-fold, mostly as the defect began in another form. At the full cutoff and with opposite finite differences, 12 hops' r²SCAN prefactors moved by 0.08 of a decade (root mean square; 20%), but the harmonic approximation itself wasn't tested. Converged again in cells eight times as large, in r²SCAN at the lower cutoff, 61 barriers moved by 0.10 eV (root mean square; 12% of their mean), and most where the defect rearranges the film widely. Nine more had saddles whose filled level lay over r²SCAN's conduction edge or within 0.3 eV of it, and at least four of those ionised. Even with their electrons kept at the defect, the nine fell by 25% on average (17% in HSE06 at those structures), and two by over 75%. At the same structures, 31 r²SCAN barriers differed in VASP by 0.05 eV (root mean square; 6%). Against the RPA at the same structures, 36 barriers of defects with H were on average 12% lower in r²SCAN, and 7 to 8% in HSE06 and DD-PBE0, while HISS's scattered by 12%. For 24 of bare vacancies, the root mean square difference was 5% in HSE06 and DD-PBE0, 10% in r²SCAN and 14% in HISS. ", "lab_check": "We found no measurement of single hops in a film, or of H⁻'s, so only H⁺'s long-range diffusion was tested. For H⁺ in crystalline In₂O₃, HSE06's diffusivity at 450 °C was 6 times the measured one, within our bar of 30 times, but its activation energy was 44% (0.21 eV) too high, which misses our bar of 25%. In amorphous InGaZnO₄, HSE06's diffusivity (a geometric mean of eight cells) was off from four measured ones by a factor of 12 (from the logarithms' root mean square), within the bar of 30, being about 12 times too low at 100 °C and 19 times too high at 400. Its activation energy was 54% (0.44 eV) over the slope through those four, which misses the bar of 25%, and the other methods' were 46 to 68% over. The search was widened after the first comparison, in which HSE06 had a factor of 14 and 61%. The four are from one study, by way of a later paper's figure, of films rich in H whose ratio we took to be 1:1:1, and don't lie on one line: deuterium's slope up to 200 °C is 0.89 eV, and H's from 300 °C is 1.29. In crystalline ZnO, where we set no bar as measured slopes disagree, HSE06's diffusivity at 300 °C was about 85 times two measured ones, which traps may lower. Models of films' anneals and transistors' drift that were built on like calculations have missed their tests against measurements.", "cell": {"atoms": "In24 Ga24 Zn24 O96", "side_Å": 12.94, "film's_density_g/cm³": 5.53}, "site": "cell 2, site 166, an O that was chosen at random, apart from its cell's others", "charges": [{"charge": "+1", "start": {"hydrogen_is": "a hydroxyl", "hydrogen": [{"nearest_O_Å": 0.988, "next_O_Å": 1.79, "between_those_O_Å": 2.69, "nearest_O's_metals": "Ga at 1.88 Å (4 O), In at 2.18 Å (5 O)", "Bader_charge_e": 0.63}]}, "search": "15 relaxations at neighbouring places, 29 NEBs and 16 saddles", "hops": [{"hop": "the proton moves to another O", "saddles_on_the_way": 1, "H_moves_Å": [2.92], "film's_change": {"furthest_move": "Zn by 1.44 Å", "move_over_0.5_Å": "1 Zn and 1 O", "bonds_broken": "2 Zn–O", "bonds_made": "2 Zn–O"}, "saddle": {"its_unstable_mode_moves_most": "Zn", "hydrogen": [{"nearest_O_Å": 1.026, "next_O_Å": 1.54, "between_those_O_Å": 2.56, "nearest_O's_metals": "Ga at 1.88 Å (4 O), In at 2.18 Å (5 O)", "Bader_charge_e": 0.6}], "moving_O's_metals": "Ga at 1.82 Å (4 O), Ga at 1.88 Å (5 O), Zn at 2.06 Å (5 O)", "atoms_within_3.5_Å_of_the_moving_O_xyz": "O 0.00 0.00 0.00; Ga -0.57 -1.60 0.65; Ga 0.54 0.85 -1.58; Zn 0.84 1.26 1.39; O 0.87 2.51 -0.19; O 0.16 -0.70 -2.63; O -2.02 -0.98 1.76; O 1.02 -0.26 2.67; O -1.30 -2.77 -0.63; In -3.16 0.40 0.39; O 0.57 -2.85 1.42; O -2.85 -0.44 -1.52; O -0.71 2.29 2.22; O 2.32 1.29 -1.95; O -0.42 2.07 -2.65; In -1.57 -1.81 -2.49; O -2.59 2.28 -0.33", "imaginary_wavenumber_cm⁻¹": 75}, "end": {"hydrogen_is": "a hydroxyl", "hydrogen": [{"nearest_O_Å": 0.999, "next_O_Å": 1.68, "between_those_O_Å": 2.66, "nearest_O's_metals": "Zn at 2.12 Å (5 O), In at 2.17 Å (5 O), In at 2.22 Å (6 O)", "Bader_charge_e": 0.6}]}, "end_over_the_start_eV": {"r²SCAN": 0.46, "HSE06": 0.49, "DD-PBE0": 0.5, "HISS": 0.52, "HSE06, relaxed": 0.48}, "barrier_eV": {"r²SCAN": 0.78, "HSE06": 0.81, "DD-PBE0": 0.82, "HISS": 0.88, "HSE06, relaxed": 0.8}, "barrier's_range_across_methods": {"eV": 0.1, "percent_of_their_mean": 12}, "zero-point_change_eV": -0.02, "rates": {"100 °C": {"prefactor_THz": 16.0, "log10_of_the_rate_per_second": {"r²SCAN": 2.7, "HSE06": 2.3, "DD-PBE0": 2.1, "HISS": 1.4, "HSE06, relaxed": 2.4}, "range_in_decades": 1.3, "H's_rate_over_D's": 1.1}, "250 °C": {"prefactor_THz": 15.0, "log10_of_the_rate_per_second": {"r²SCAN": 5.7, "HSE06": 5.4, "DD-PBE0": 5.3, "HISS": 4.7, "HSE06, relaxed": 5.5}, "range_in_decades": 0.9, "H's_rate_over_D's": 1.1}, "400 °C": {"prefactor_THz": 14.0, "log10_of_the_rate_per_second": {"r²SCAN": 7.3, "HSE06": 7.1, "DD-PBE0": 7.0, "HISS": 6.6, "HSE06, relaxed": 7.1}, "range_in_decades": 0.7, "H's_rate_over_D's": 1.1}}}, {"hop": "the proton moves to another O", "saddles_on_the_way": 1, "H_moves_Å": [2.85], "film's_change": {"furthest_move": "Zn by 0.85 Å", "move_over_0.5_Å": "1 Zn and 1 In", "bonds_broken": "1 In–O and 1 Zn–O", "bonds_made": "1 Zn–O"}, "saddle": {"its_unstable_mode_moves_most": "H", "hydrogen": [{"nearest_O_Å": 1.239, "next_O_Å": 1.31, "between_those_O_Å": 2.53, "nearest_O's_metals": "Zn at 1.98 Å (4 O), Ga at 2.19 Å (5 O), In at 2.20 Å (5 O)", "Bader_charge_e": 0.6}], "atoms_within_3.5_Å_of_the_moving_H_xyz": "H 0.00 0.00 0.00; O 0.91 -0.13 0.83; O -0.70 0.23 -1.09; Zn 1.75 -0.96 -0.75; Ga -1.06 2.02 -0.91; O -0.40 2.31 0.82; In 1.93 1.79 0.49; O 2.07 1.06 -1.47; O -0.49 -2.22 1.76; O -2.78 0.06 1.02; O 0.72 -2.07 -2.02; Ga 0.50 -1.00 2.80; In -0.64 -0.71 -3.06; In -1.85 1.56 2.17; O -1.04 -0.04 3.33", "imaginary_wavenumber_cm⁻¹": 1313}, "end": {"hydrogen_is": "a hydroxyl", "hydrogen": [{"nearest_O_Å": 0.99, "next_O_Å": 1.72, "between_those_O_Å": 2.65, "nearest_O's_metals": "Zn at 2.02 Å (4 O), In at 2.23 Å (4 O)", "Bader_charge_e": 0.59}]}, "end_over_the_start_eV": {"r²SCAN": 0.66, "HSE06": 0.65, "DD-PBE0": 0.64, "HISS": 0.65, "HSE06, relaxed": 0.64}, "barrier_eV": {"r²SCAN": 1.27, "HSE06": 1.38, "DD-PBE0": 1.42, "HISS": 1.53, "HSE06, relaxed": 1.38}, "barrier's_range_across_methods": {"eV": 0.26, "percent_of_their_mean": 19}, "zero-point_change_eV": -0.14, "rates": {"100 °C": {"prefactor_THz": 2000.0, "log10_of_the_rate_per_second": {"r²SCAN": -1.9, "HSE06": -3.4, "DD-PBE0": -3.9, "HISS": -5.4, "HSE06, relaxed": -3.4}, "range_in_decades": 3.5, "H's_rate_over_D's": 7.9}, "250 °C": {"prefactor_THz": 330.0, "log10_of_the_rate_per_second": {"r²SCAN": 2.2, "HSE06": 1.2, "DD-PBE0": 0.8, "HISS": -0.3, "HSE06, relaxed": 1.2}, "range_in_decades": 2.5, "H's_rate_over_D's": 3.5}, "400 °C": {"prefactor_THz": 150.0, "log10_of_the_rate_per_second": {"r²SCAN": 4.6, "HSE06": 3.8, "DD-PBE0": 3.5, "HISS": 2.7, "HSE06, relaxed": 3.8}, "range_in_decades": 1.9, "H's_rate_over_D's": 2.6}}}, {"hop": "the proton moves to another O", "saddles_on_the_way": 4, "at_the_highest": "a rearrangement on the way", "H_moves_Å": [3.05], "film's_change": {"furthest_move": "In by 1.20 Å", "move_over_0.5_Å": "1 In, 1 Ga and 2 Zn", "bonds_broken": "1 In–O, 1 Ga–O and 1 Zn–O", "bonds_made": "1 In–O, 1 Ga–O and 3 Zn–O"}, "saddle": {"its_unstable_mode_moves_most": "Zn", "hydrogen": [{"nearest_O_Å": 0.969, "next_O_Å": 2.31, "between_those_O_Å": 2.95, "nearest_O's_metals": "Ga at 1.95 Å (4 O), Zn at 1.98 Å (4 O), Zn at 2.42 Å (4 O)", "Bader_charge_e": 0.58}], "atoms_within_3.5_Å_of_the_moving_H_xyz": "H 0.00 0.00 0.00; O 0.74 -0.41 0.47; O -0.82 2.09 0.56; Zn 1.28 1.11 1.62; Ga 2.09 -0.91 -0.86; Zn -0.53 -2.36 1.08; O -1.40 -2.32 -0.54; In -1.41 1.92 -1.43; O -0.56 0.51 -2.94; O 1.20 -1.91 -2.15; O 2.79 0.67 -1.41; O -2.91 0.49 -1.78", "imaginary_wavenumber_cm⁻¹": 98}, "end": {"hydrogen_is": "a hydroxyl", "hydrogen": [{"nearest_O_Å": 0.969, "next_O_Å": 2.37, "between_those_O_Å": 2.97, "nearest_O's_metals": "Ga at 1.94 Å (4 O), Zn at 2.04 Å (4 O)", "Bader_charge_e": 0.57}]}, "end_over_the_start_eV": {"r²SCAN": 1.21, "HSE06": 1.22, "DD-PBE0": 1.22, "HISS": 1.26, "HSE06, relaxed": 1.2}, "barrier_eV": {"r²SCAN": 1.45, "HSE06": 1.49, "DD-PBE0": 1.51, "HISS": 1.61, "HSE06, relaxed": 1.49}, "barrier's_range_across_methods": {"eV": 0.15, "percent_of_their_mean": 10}, "zero-point_change_eV": -0.02, "rates": {"100 °C": {"prefactor_THz": 7.7, "log10_of_the_rate_per_second": {"r²SCAN": -6.7, "HSE06": -7.2, "DD-PBE0": -7.4, "HISS": -8.8, "HSE06, relaxed": -7.2}, "range_in_decades": 2.1, "H's_rate_over_D's": 0.9}, "250 °C": {"prefactor_THz": 7.6, "log10_of_the_rate_per_second": {"r²SCAN": -1.1, "HSE06": -1.5, "DD-PBE0": -1.6, "HISS": -2.6, "HSE06, relaxed": -1.4}, "range_in_decades": 1.5, "H's_rate_over_D's": 0.9}, "400 °C": {"prefactor_THz": 7.7, "log10_of_the_rate_per_second": {"r²SCAN": 2.0, "HSE06": 1.7, "DD-PBE0": 1.6, "HISS": 0.9, "HSE06, relaxed": 1.8}, "range_in_decades": 1.2, "H's_rate_over_D's": 1.0}}}]}, {"charge": "−1", "start": {"hydrogen_is": "H on metal", "hydrogen": [{"nearest_O_Å": 2.444, "its_metals": "Ga at 1.62 Å (4 O), Zn at 2.02 Å (4 O)", "Bader_charge_e": -0.46}]}, "search": "22 relaxations at neighbouring places, 14 NEBs and 22 saddles, after pooling with another search in this cell", "ionising": "It can give electrons to the conduction band, as it becomes a hydroxyl. In r²SCAN the lowest such way found has its top 1.53 eV over the start. That is only an upper bound, and has no rate, since the band lies well over its true edge at this k-point. That way is lower than any hop that was found at this charge, so in r²SCAN it would probably ionise first.", "hops": [{"hop": "from H on metal to a hydroxyl", "saddles_on_the_way": 1, "H_moves_Å": [2.29], "film's_change": {"furthest_move": "Zn by 0.88 Å", "move_over_0.5_Å": "1 Zn", "bonds_broken": "1 In–O, 1 Ga–O and 2 Zn–O"}, "saddle": {"its_unstable_mode_moves_most": "H", "hydrogen": [{"nearest_O_Å": 1.305, "next_O_Å": 2.68, "between_those_O_Å": 2.81, "nearest_O's_metals": "Zn at 1.91 Å (4 O), Ga at 1.91 Å (5 O), Zn at 2.02 Å (4 O)", "its_metals": "Ga at 1.69 Å (3 O), Zn at 1.99 Å (4 O)", "Bader_charge_e": 0.05}], "atoms_within_3.5_Å_of_the_moving_H_xyz": "H 0.00 0.00 0.00; O 0.02 1.03 0.80; Ga 0.42 -1.61 0.32; Zn -1.81 0.53 0.63; Ga 0.67 2.47 -0.28; Zn 0.67 0.26 2.55; O 1.84 1.44 -1.31; O 0.24 -1.61 2.17; O 2.32 -1.46 -0.02; O -2.92 0.53 -1.00; O -0.95 2.92 -1.04; O 0.47 -3.21 -0.71; In 3.33 0.43 -0.24; O -2.98 -0.61 1.73", "imaginary_wavenumber_cm⁻¹": 1284}, "end": {"hydrogen_is": "a hydroxyl", "hydrogen": [{"nearest_O_Å": 0.975, "next_O_Å": 2.1, "between_those_O_Å": 2.98, "nearest_O's_metals": "Ga at 1.98 Å (5 O), Zn at 2.08 Å (4 O), Zn at 2.16 Å (3 O)", "Bader_charge_e": 0.57}], "trapped_electrons": {"of_the_highest_filled_level": "Zn with 3 O has 21% (and gains 0.49 e), Ga with 3 O has 19% (and gains 0.64 e)", "closest_of_those_metals": "Zn–Ga at 2.35 Å, against 3.19 in the perfect film"}}, "end_over_the_start_eV": {"r²SCAN": 0.88, "HSE06": 0.89, "DD-PBE0": 0.95, "HISS": 1.07, "HSE06, relaxed": 0.89}, "barrier_eV": {"r²SCAN": 1.61, "HSE06": 1.73, "DD-PBE0": 1.8, "HISS": 1.97, "HSE06, relaxed": 1.72}, "barrier's_range_across_methods": {"eV": 0.35, "percent_of_their_mean": 20}, "zero-point_change_eV": -0.07, "rates": {"100 °C": {"prefactor_THz": 660.0, "log10_of_the_rate_per_second": {"HSE06": -8.6, "DD-PBE0": -9.5, "HISS": -11.7, "HSE06, relaxed": -8.5}, "range_in_decades": 3.3, "H's_rate_over_D's": 3.9}, "250 °C": {"prefactor_THz": 210.0, "log10_of_the_rate_per_second": {"HSE06": -2.4, "DD-PBE0": -3.0, "HISS": -4.6, "HSE06, relaxed": -2.3}, "range_in_decades": 2.3, "H's_rate_over_D's": 2.2}, "400 °C": {"prefactor_THz": 140.0, "log10_of_the_rate_per_second": {"HSE06": 1.2, "DD-PBE0": 0.7, "HISS": -0.6, "HSE06, relaxed": 1.2}, "range_in_decades": 1.8, "H's_rate_over_D's": 1.8}}, "notes": ["At the saddle, in r²SCAN, the highest filled level lies over the conduction edge or within 0.3 eV of it, so in a larger cell the band may take its electrons.", "At the end, in r²SCAN, the highest filled level lies over the conduction edge or within 0.3 eV of it, so in a larger cell the band may take its electrons."]}]}], "note_on_the_runs": "A run of rough relaxations has up to four, with the time of all and the steps of the longest.", "run_times": ["rough r²SCAN relaxations of a search, in our DFT code, 10 runs (169 atoms): 125 to 566 s each on 8 vCPUs (AMD EPYC).", "rough r²SCAN bands, with their saddles and descents, in our DFT code, 43 runs (169 atoms): 96 to 2,627 s each on 8 vCPUs (AMD EPYC, Intel Xeon).", "r²SCAN saddle search and single point, in our DFT code, 5 runs (169 atoms): 238 to 560 s each on 8 vCPUs (AMD EPYC, AMD EPYC 9755).", "single points in HSE06, DD-PBE0, HISS, with the search for lower states, in our DFT code, 6 runs (169 atoms): 38 to 75 s each on one H200.", "HSE06 saddle search and single point, in our DFT code, 3 runs (169 atoms): 26 to 35 s each on one H200.", "r²SCAN relaxation and single point, in our DFT code, 4 runs (169 atoms): 177 to 469 s each on 8 vCPUs (AMD EPYC, AMD EPYC 9755).", "HSE06 relaxation and single point, in our DFT code, 3 runs (169 atoms): 25 to 31 s each on one H200.", "the whole cell's rough r²SCAN force constants, by finite differences, in our DFT code, 4 runs (169 atoms): 172 to 255 s each on one H200.", "a rough r²SCAN saddle and its descents, in our DFT code (169 atoms): 582 s on 4 vCPUs (Intel Xeon).", "single points in HSE06, DD-PBE0, HISS, with the search for lower states, in our DFT code, 2 runs (169 atoms): 41 to 98 s each on one H100.", "HSE06 saddle search and single point, in our DFT code (169 atoms): 29 s on one H100.", "HSE06 relaxation and single point, in our DFT code (169 atoms): 23 s on one H100.", "the whole cell's rough r²SCAN force constants, by finite differences, in our DFT code, 2 runs (169 atoms): 176 to 181 s each on one H100."]}